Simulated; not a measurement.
{"property": "charge levels of a point defect", "host": "bulk 2H-WSe₂", "formula": "WSe2", "space_group": "P6_3/mmc", "defect": "Re on a site of W", "symbol": "Re_W", "method": "The defects' values and the gaps are calculated by DFT, and not measured. The main ones are the hybrid HSE06's, with r²SCAN's beside them where those were obtained. The program is the DFT code, a plane-wave PAW code, at 420 eV, with one mean-value k-point in each supercell. In every functional the cell is held at the measured lattice, and the host's sites and the distances between them are r²SCAN's. At each charge r²SCAN relaxed many starts in the small cell (sites, bonds made or broken, spins and random moves), and the best of those in the main cell. HSE06 then relaxed the best few at the charges that might be stable, with further starts where a carrier might settle on one atom. Charged cells have Kumagai and Oba's correction (Phys. Rev. B 89, 195205), by our own code, with the static permittivity. Band edges are the perfect crystal's in the same functional, a hybrid's from a coarse mesh plus r²SCAN's change to a fine one, and they aren't shifted to the measured gap. As a check of the size, r²SCAN's lowest structures were relaxed again in the large cell. There is no spin–orbit coupling, dispersion term or vibrational energy. Each run's spin is collinear and fixed. Open shells with no net spin were tried only on dangling bonds in a covalent crystal, or where some moments had turned over by themselves. Holes on separate anions were mostly tried only with parallel spins, so their net spin is undecided.", "known_error": "Against 60 measured levels of pairs, most of them in Si and none a deep one in an oxide, this method's HSE06 missed by 0.09 eV on average and by at most 0.42, so close levels or spins may be in the wrong order, and 14 of the 60 came out metastable or at or beyond a band's edge. Against 18 measured binding energies HSE06 missed by 0.21 eV on average and by at most 0.74, nearly always binding too strongly. Other functionals' values weren't checked against measurements. Levels in wide-gap oxides and nitrides are probably less sure, since they move with the share of exact exchange. The large cell moved about 95% of r²SCAN's levels and bindings by 0.09 eV or less, though it tends to move a layered host's further. Searching 61 defects again, with three times the random moves, found a lower state in HSE06 for 5 of them, by 0.2 to 0.5 eV, and at 7 of 183 stable charges.", "definitions": "Each charge has the lowest sites, shape and spin that were found for it, so a level may join states on unlike sites. Levels are thermodynamic. Stable charges, structures and unlabelled values are HSE06's. A level at or just beyond an edge is of a localised state, and may lie inside the real gap, above all where HSE06's is too narrow. Another functional's values are for the same charges, from its own valence band, and may lie outside its own gap. They're left out where no such state was obtained in it, or its lowest isn't counted. A state isn't counted if a carrier has over 30% of its weight spread on the far half of the atoms, so shallow, hydrogen-like levels are missing, and such a donor or acceptor shows as charged across the gap. Nor is one in which the host breaks down at an extreme charge, by joining its anions with more holes than the parts bring or by further atoms leaving their sites, though most that have a milder charge's shape do count, as do most pairs with v_O at +2. Such states weren't searched in full. A state's energy is its cell's less the perfect cell's, with its electrons exchanged at the valence band's top and no reservoir for its atoms. Its nearest atoms are in Å from its middle. An atom's moment is the spin in its share of the cell, which can be a neighbour's dangling bond's. A small v is a vacancy.", "notes_with_values_in_HSE06_unless_they_name_another_method": ["Some of these results are doubtful; see the notes after them."], "band_gap_eV": {"HSE06": 1.45, "r2SCAN": 1.1}, "stable_charges_in_HSE06": [1, 0, -1], "charge_transition_levels": [{"transition": "(+1/0)", "above_valence_band_eV": {"HSE06": 1.09, "r2SCAN": 0.91, "r2SCAN_in_the_large_cell": 0.94}, "below_conduction_band_in_HSE06_eV": 0.36}, {"transition": "(0/-1)", "above_valence_band_eV": {"HSE06": 1.41, "r2SCAN": 1.17, "r2SCAN_in_the_large_cell": 1.18}, "below_conduction_band_in_HSE06_eV": 0.04}], "states": [{"method": "HSE06", "charge": 1, "stable_for_fermi_levels_eV": [0.0, 1.09], "net_spin_μB": 0, "structure": "One Re lies on a 6-fold site of W, with 6 Se at 2.50 Å.", "energy_eV": {"HSE06": -482.946}, "of_which_Kumagai_Oba_correction_eV": 0.134, "nearest_atoms": ["Re 0.00 0.00 0.00", "Se 0.00 -1.88 1.64", "Se 1.63 0.94 -1.64", "Se -1.63 0.94 1.65", "Se 1.63 0.94 1.65", "Se 0.00 -1.88 -1.64", "Se -1.63 0.94 -1.64", "W 1.64 2.84 0.00", "W -1.64 -2.84 0.00", "W -3.28 0.00 0.00", "W 3.28 0.00 0.00", "W -1.64 2.84 0.00", "W 1.64 -2.84 0.00"]}, {"method": "HSE06", "charge": 0, "stable_for_fermi_levels_eV": [1.09, 1.41], "net_spin_μB": 1, "structure": "One Re lies on a 6-fold site of W, with 6 Se at 2.46 to 2.52 Å and 2 W at 3.14 Å. Its largest moments, in μB, are 0.50 on Re, 0.18 on W and 0.18 on W.", "energy_eV": {"HSE06": -481.857}, "of_which_Kumagai_Oba_correction_eV": 0, "nearest_atoms": ["Re 0.00 0.00 0.00", "Se -1.55 0.89 -1.69", "Se -1.55 0.89 1.70", "Se 0.17 -1.92 1.61", "Se 0.17 -1.93 -1.61", "Se 1.76 0.81 -1.61", "Se 1.76 0.81 1.61", "W -1.52 2.74 0.00", "W -3.14 -0.06 0.00", "W -1.49 -2.91 0.00", "W 1.79 2.74 0.00", "W 1.85 -2.96 0.00", "W 3.49 -0.12 0.00"]}, {"method": "HSE06", "charge": -1, "stable_for_fermi_levels_eV": [1.41, 1.45], "net_spin_μB": 0, "structure": "One Re lies 0.30 Å from a 6-fold site of W, with 6 Se at 2.44 to 2.54 Å and 2 W at 3.00 to 3.01 Å.", "energy_eV": {"HSE06": -480.446}, "of_which_Kumagai_Oba_correction_eV": 0.126, "nearest_atoms": ["Re 0.00 0.00 0.00", "Se -1.47 0.84 -1.75", "Se -1.47 0.84 1.76", "Se 0.33 -1.96 -1.57", "Se 0.33 -1.96 1.57", "Se 1.87 0.69 -1.57", "Se 1.87 0.69 1.57", "W -1.41 2.65 0.00", "W -3.01 -0.10 0.00", "W -1.36 -2.97 0.00", "W 1.90 2.65 0.00"]}], "search": {"charges_tried": [-3, -2, -1, 0, 1, 2, 3], "r2SCAN_relaxations_in_the_small_cell": 354, "r2SCAN_relaxations_in_the_main_cell": 18, "HSE06_relaxations": 3}, "host_crystal": {"lattice": "measured (Schutte et al., Journal of Solid State Chemistry, 1987, doi:10.1016/0022-4596(87)90057-0), with the atoms relaxed in r²SCAN", "primitive_cell_Å": ["3.2820 0.0000 0.0000", "-1.6410 2.8423 0.0000", "0.0000 0.0000 12.9600"], "atoms_Å": ["W 0.0000 1.8949 3.2400", "W 1.6410 0.9474 9.7200", "Se 0.0000 1.8949 8.0526", "Se 1.6410 0.9474 4.9074", "Se 1.6410 0.9474 1.5726", "Se 0.0000 1.8949 11.3874"], "static_permittivity_in_r2SCAN_xx_yy_zz": [14.7, 14.7, 6.8], "supercells": {"small": {"atoms": 72, "nearest_image_Å": 11.4}, "main": {"atoms": 120, "nearest_image_Å": 13.1, "matrix": [[0, -4, 0], [1, 0, 1], [-5, -3, 0]], "k_point": [0.23, 0.27, 0.25]}, "large": {"atoms": 240, "nearest_image_Å": 18.3}}}, "notes_on_the_results": {"notes_with_values_in_HSE06_unless_they_name_another_method": ["HSE06's donor level of Re_W is probably too deep, since a review's effective-mass estimate (Krasheninnikov and others, Beilstein J. Nanotechnol. 17, 454) is 0.1 to 0.2 eV for the ionisation of such dopants in bulk crystals like MoS₂."]}, "run_times": ["search of many r²SCAN relaxations, four at a time, in the small cell, 7 runs (72 atoms): 1,393 to 3,020 s each on 16 vCPUs (AMD EPYC).", "r²SCAN relaxation, in the main cell, 19 runs: 88 to 461 s each on 8 vCPUs (AMD EPYC).", "HSE06 band edges, in the primitive cell (6 atoms): 15 s on 32 vCPUs (AMD EPYC).", "r²SCAN band edges, in the primitive cell, 2 runs (6 atoms): 6 to 10 s each on 32 vCPUs (AMD EPYC).", "HSE06 relaxation, in the main cell, 4 runs: 8 to 18 s each on one H100.", "r²SCAN relaxation, in the large cell, 4 runs: 6 to 14 s each on one H100."]}